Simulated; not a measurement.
{"property": "formation energy and charge levels of a defect in a 2D semiconductor or insulator", "host": "monolayer SnSe₂ (1T)", "formula": "SnSe2", "defect": "an adatom of In", "symbol": "In_ad", "series": ["Adatoms on monolayer SnSe₂, with what is put in changing", "Monolayers with In as an adatom, with the host changing"], "method": "Plane-wave PAW DFT in our DFT code, on a free-standing monolayer that repeats only in its plane, with no symmetry and no vibrations. r²SCAN+rVV10 made 91 rough relaxations in a cell of 36 sites at one k-point, from different sites, remade bonds, random moves and net spins, and from the lowest neutral shapes among 120 relaxations in the learned potential PET-MAD and in another. r²SCAN+rVV10 relaxed the lowest few at each charge in the main cell of 108 sites at Γ, and HSE06, which has no dispersion here, relaxed the lowest few of those, and each charge's shape at the next. r²SCAN+rVV10 also tried HSE06's lowest. rev-vdW-DF2 relaxed only r²SCAN+rVV10's lowest, or failing that HSE06's. Each of these three functionals has its own lattice, which is held. Forces were brought under 0.025 eV/Å. The charges from −2 to +2 were tried. The screened hybrid is a single point on HSE06's structure. It is r²SCAN with a share of exact exchange that follows the sheet's calculated screening, from 10% at short range to 100% at long range. Spin–orbit coupling is only in the values that name it, which are single points with any moment along the normal. Each listed charge's lowest state in the main cell was tested by our DFT code's search for lower electronic states. A charged cell is corrected to a lone defect by our own form of the dielectric-slab correction (after Komsa and others, Phys. Rev. X 4, 031044), with r²SCAN+rVV10's static polarisabilities and the far atoms' potentials.", "lab_check_and_known_error": "This kind missed its lab check for levels, sites and ionisation energies, and passed it for the type of doping. The levels were measured by tunnelling in Mo and W dichalcogenides on substrates, while these sheets are free, and are themselves uncertain by 0.1 to 0.35 eV. With spin–orbit shifts added, HSE06's one-electron levels missed 21 measured depths by 0.30 eV on average (14% of the gap, against a mark of 10%), mostly by being shallower, and ordered 87% of clearly different pairs rightly. Its charge transition levels missed 12 by 0.29 eV (15%), the screened hybrid's by 0.27 (14%), and both ordered only 55% rightly. HSE06 had the measured type of doping in 24 of 26 cases, and the site, shape or spin in 10 of 14, some of them measured on thicker crystals, and two hosts' ionisation energies missed by 3% on average. Before doubtful measurements were set aside those were 25 of 29, 10 of 15 and, for three hosts, 6%. No formation energy was checked against a measurement. In r²SCAN+rVV10, and mostly in Mo and W dichalcogenides, a cell about twice as large moved formation energies and levels by 0.02 eV on average (under 1% of the mean energy or gap), though a shallow carrier's can move by 0.2. In that functional VASP repeated 49 formation energies to 0.02 eV on average (0.7% of their mean size), and 99 levels to under 0.01 eV (0.3% of the gap). In 59 cases from across this kind, a search with three times the starts found an HSE06 state that was over 0.1 eV lower (4% of a typical gap) at 10 of 195 charges, by up to 0.85 eV, though at none in a Mo or W dichalcogenide.", "definitions": "A defect counts as named while its guests stay near their sites and no other atom leaves its own by most of a bond. Other defects of the same atoms, such as swaps, weren't searched in full. Charge transition levels are thermodynamic, between the lowest shapes and spins found at each charge, and include the weakly screened energy of charging a sheet in vacuum. Of the band gaps, only the screened hybrid's and G₀W₀'s have that energy too, so a level just beyond another method's edge (a negative depth) can be inside a free sheet's gap. The screened hybrid's depths can be a few tenths of an eV too large, as its gap is mostly wider than G₀W₀'s and lacks spin–orbit coupling. A substrate or a dielectric would narrow the gap, and make donors and acceptors shallower. A carrier spreads over the cell if its mean weight on the outer half of the atoms is over 60% of that on all. A charge that is only such a carrier isn't counted, and a method that doesn't hold a charge has no value for its levels. A defect that is positive at mid-gap acts as a donor, and one that is negative as an acceptor, while a neutral one may still be a deep trap. There two charges are given where a level lies within 0.1 eV, and a neutral defect's spread carrier counts as given up. The screening length is 2π times the in-plane polarisability. One-electron levels are Kohn–Sham eigenvalues above that method's valence band, aligned by the far atoms with no charge correction. They're among the ten bands on either side of the last filled one, less those that spread over the cell. Without spin or spin–orbit coupling each holds two electrons. HSE06's solid reservoirs have r²SCAN+rVV10's cells, which are scaled to its own minimum unless they hold layers, chains or molecules. In a limit that is rich in one of the host's elements, the monolayer sets the other's, and no further compound is considered. A method in which the monolayer is unstable against its elements has no such limits. Heights count from the bent sheet, and nearest atoms are in Å from the defect's middle, with z along the normal. Moments are Hirshfeld's. A small v is a vacancy.", "notes": ["At the charge -1, HSE06 didn't hold a further electron at the defect.", "At the charge -2, r²SCAN+rVV10 didn't hold a further electron at the defect."], "host_values": {"lattice_constants_Å": {"HSE06": [3.823], "r²SCAN+rVV10": [3.815], "rev-vdW-DF2": [3.848]}, "bonds_in_HSE06_Å": {"Sn–Se": [2.7]}, "band_gap_eV": {"HSE06": 1.52, "screened hybrid": 2.36, "r²SCAN+rVV10": 1.1, "rev-vdW-DF2": 0.71, "r²SCAN+rVV10 with spin–orbit coupling": 1.08, "G₀W₀ from r²SCAN, on HSE06's structure": 2.19}, "valence_band_from_the_vacuum_eV": {"HSE06": -6.58, "screened hybrid": -7.05, "r²SCAN+rVV10": -6.34, "rev-vdW-DF2": -6.17, "r²SCAN+rVV10 with spin–orbit coupling": -6.29}, "static_screening_length_in_r²SCAN+rVV10_Å": 57.8, "carriers_trapped_by_the_perfect_sheet": {"about": "In the same cells and methods, the sheet with no defect was searched for a pair of holes or of electrons that traps itself, from joined atoms and broken bonds, and in HSE06 for a single carrier, from a few distortions. A positive depth means that they are lower trapped than in the band, and a negative one that the state is metastable. No barrier to trapping was calculated, and none of this was checked against a measurement.", "states": [{"carriers": "two holes", "structure_in_HSE06": "Of the host's atoms, these have drawn together: Se–Se from 3.82 to 2.39 Å. Of the host's atoms, these have drawn apart: Se–Sn from 2.70 to 3.85 Å (×2). The sheet bends by 0.2 Å across the cell.", "transition": "(+2/0)", "above_the_valence_band_eV": {"HSE06": -0.08, "screened hybrid": 0.24, "r²SCAN+rVV10": -0.44}}]}, "formation_energy_eV_per_formula_unit": {"HSE06": -1.22, "r²SCAN+rVV10": -1.11, "rev-vdW-DF2": -0.81}}, "formation_energy_when_neutral_eV": {"caution": "Some of these results are doubtful; see the notes after them.", "from solid In (I4/mmm)": {"HSE06": 0.06, "r²SCAN+rVV10": 0.03, "rev-vdW-DF2": -0.32}, "notes_on_the_results": {"caution": ["A carrier spreads over the cell, so this value depends on the cell's size. In r²SCAN+rVV10 it moves by +0.18 eV from Γ to the zone's boundary."]}}, "energy_released_as_the_free_neutral_atom_joins_the_sheet_eV": {"HSE06": 2.26, "r²SCAN+rVV10": 2.62, "rev-vdW-DF2": 2.74}, "charge_with_the_Fermi_level_at_mid_gap": {"HSE06": "+1", "screened hybrid": "+1", "r²SCAN+rVV10": "+1", "rev-vdW-DF2": "+1"}, "charges_stable_within_the_gap": {"HSE06": [1, 0], "screened hybrid": [1, 0]}, "charge_transition_levels": [{"transition": "(+2/+1)", "from_the_vacuum_eV": {"HSE06": -7.11, "screened hybrid": -7.13, "r²SCAN+rVV10": -7.1, "rev-vdW-DF2": -7.2, "r²SCAN+rVV10 with spin–orbit coupling": -7.08}, "above_the_valence_band_eV": {"HSE06": -0.53, "screened hybrid": -0.08, "r²SCAN+rVV10": -0.76, "rev-vdW-DF2": -1.02, "r²SCAN+rVV10 with spin–orbit coupling": -0.78}, "below_the_conduction_band_eV": {"HSE06": 2.06, "screened hybrid": 2.45, "r²SCAN+rVV10": 1.87, "rev-vdW-DF2": 1.74, "r²SCAN+rVV10 with spin–orbit coupling": 1.86}, "notes_on_the_results": {"caution": ["In HSE06 and the screened hybrid the perfect sheet's own level for trapped holes is deeper than this one or within 0.2 eV of it, so in this step the defect holds them little better, if at all."]}}, {"transition": "(+1/0)", "caution": "Some of these results are doubtful; see the notes after them.", "from_the_vacuum_eV": {"HSE06": -5.44, "screened hybrid": -5.46, "r²SCAN+rVV10": -5.58, "rev-vdW-DF2": -5.78, "r²SCAN+rVV10 with spin–orbit coupling": -5.56}, "above_the_valence_band_eV": {"HSE06": 1.14, "screened hybrid": 1.58, "r²SCAN+rVV10": 0.76, "rev-vdW-DF2": 0.39, "r²SCAN+rVV10 with spin–orbit coupling": 0.73}, "below_the_conduction_band_eV": {"HSE06": 0.38, "screened hybrid": 0.78, "r²SCAN+rVV10": 0.34, "rev-vdW-DF2": 0.32, "r²SCAN+rVV10 with spin–orbit coupling": 0.34}, "notes_on_the_results": {"caution": ["A carrier spreads over the cell, so this is a shallow, band-like level whose depth is mostly set by the cell's size, above all in the screened hybrid. In r²SCAN+rVV10 it moves by +0.17 eV from Γ to the zone's boundary."]}}], "agreement_of_the_methods": "HSE06, r²SCAN+rVV10 and rev-vdW-DF2 disagree on the sign of the formation energy from the elements, and span 0.38 eV, or 119% of the largest. HSE06, screened hybrid, r²SCAN+rVV10 and rev-vdW-DF2 agree on its charge at mid-gap. From the vacuum, the 4 functionals' (+2/+1) levels span 0.10 eV, or 7% of HSE06's gap. From the vacuum, the 4 functionals' (+1/0) levels span 0.34 eV, or 22% of HSE06's gap.", "states": [{"charge": 2, "method": "HSE06", "net_spin_μB": 1, "structure": "One In lies 1.64 Å beyond the sheet's outer plane of atoms, in line with a site of Se on the sheet's far side along the normal, with 3 Se at 2.70 Å. The sheet bends by 0.2 Å across the cell.", "largest_moments_μB": ["In 0.54", "Se 0.10", "Se 0.10", "Se 0.10"], "Bader_charges_e": ["In +0.93"], "one_electron_levels_in_the_gap_eV": {"HSE06": ["1.01: down, empty, 53% on Se, 34% on In, 13% on Sn"], "r²SCAN+rVV10 with spin–orbit coupling": ["0.52: empty"]}, "charge_correction_eV": 2.37, "nearest_atoms": ["In 0.00 0.00 3.33", "Se 1.93 1.12 1.81", "Se 0.00 -2.23 1.81", "Se -1.93 1.12 1.81", "Sn 1.94 -1.12 0.21", "Sn 0.00 2.24 0.20", "Sn -1.93 -1.12 0.20"], "next_states_found": [{"higher_by_eV": {"HSE06": 0.25}, "net_spin_μB": 1, "structure": "One In lies 1.71 Å beyond the sheet's outer plane of atoms, in line with a site of Sn along the normal, with 3 Se at 2.75 Å."}]}, {"charge": 1, "method": "HSE06", "net_spin_μB": 0, "structure": "One In lies 2.17 Å beyond the sheet's outer plane of atoms, in line with a site of Se on the sheet's far side along the normal, with 3 Se at 3.08 Å.", "Bader_charges_e": ["In +0.71"], "one_electron_levels_in_the_gap_eV": {"HSE06": [], "r²SCAN+rVV10 with spin–orbit coupling": []}, "charge_correction_eV": 0.65, "nearest_atoms": ["In 0.00 0.00 3.74", "Se 1.91 1.10 1.59", "Se 0.00 -2.20 1.59", "Se -1.91 1.10 1.59", "Sn 1.93 -1.11 0.01", "Sn 0.00 2.22 0.01", "Sn -1.93 -1.11 0.01"], "next_states_found": [{"higher_by_eV": {"HSE06": 0.07}, "net_spin_μB": 0, "structure": "One In lies 2.22 Å beyond the sheet's outer plane of atoms, in line with a site of Sn along the normal, with 3 Se at 3.12 Å."}]}, {"charge": 0, "method": "HSE06", "net_spin_μB": 1, "structure": "One In lies 2.11 Å beyond the sheet's outer plane of atoms, in line with a site of Se on the sheet's far side along the normal, with 3 Se at 3.04 Å.", "Bader_charges_e": ["In +0.66"], "electrons_spread_over_the_cell": 1, "one_electron_levels_in_the_gap_eV": {"HSE06": [], "r²SCAN+rVV10 with spin–orbit coupling": []}, "nearest_atoms": ["In 0.00 0.00 3.66", "Se 1.89 1.09 1.57", "Se 0.00 -2.19 1.57", "Se -1.90 1.09 1.57", "Sn 1.92 -1.12 -0.02", "Sn -0.01 2.23 -0.02", "Sn -1.93 -1.11 -0.02"], "next_states_found": [{"higher_by_eV": {"HSE06": 0.08}, "net_spin_μB": 1, "structure": "One In lies 2.14 Å beyond the sheet's outer plane of atoms, in line with a site of Sn along the normal, with 3 Se at 3.04 (×2) and 3.08 Å."}]}], "lowest_neutral_shapes_of_the_search": [{"method": "r²SCAN+rVV10, roughly, in the small cell", "above_the_lowest_eV": 0.0, "net_spin_μB": 1, "structure": "One In lies 2.08 Å beyond the sheet's outer plane of atoms, in line with a site of Se on the sheet's far side along the normal, with 3 Se at 3.00 Å."}, {"method": "r²SCAN+rVV10, roughly, in the small cell", "above_the_lowest_eV": 0.07, "net_spin_μB": 1, "structure": "One In lies 2.05 Å beyond the sheet's outer plane of atoms, in line with a site of Sn along the normal, with 3 Se at 3.02 Å."}, {"method": "r²SCAN+rVV10, roughly, in the small cell", "above_the_lowest_eV": 0.29, "net_spin_μB": 1, "structure": "One In lies 0.12 Å beyond the sheet's outer plane of atoms, in line with a site of Sn along the normal, with 3 Se at 2.57 Å and 1 Sn at 2.71 Å. Of the host's atoms, these have drawn apart: Se–Sn from 2.71 to 3.88 Å, Se–Sn from 2.71 to 3.95 Å and Se–Sn from 2.71 to 3.96 Å."}], "run_times": ["r²SCAN+rVV10 single point in our DFT code (36 atoms): 18 s on 4 vCPUs (AMD EPYC).", "r²SCAN+rVV10 rough relaxations of the search, up to eight in turn, in our DFT code, 15 runs (37 atoms): 27 to 3,391 s each on 4 vCPUs (AMD EPYC 9755).", "relaxations with a learned potential, and not DFT (37 atoms): 2 s on one shared H100.", "relaxations with the learned potential PET-MAD, and not DFT (37 atoms): 80 s on 16 vCPUs (AMD EPYC).", "r²SCAN+rVV10 single point in our DFT code, 5 runs (108 to 109 atoms): 45 to 226 s each on 16 vCPUs (AMD EPYC, Intel Xeon 6975P-C).", "r²SCAN+rVV10 relaxation in our DFT code, 19 runs (109 atoms): 124 to 615 s each on 16 vCPUs (AMD EPYC 9755, Intel Xeon 6975P-C, Intel Xeon Platinum 8488C).", "HSE06 single point in our DFT code (108 atoms): 14 s on one H200.", "HSE06 relaxation in our DFT code, 9 runs (109 atoms): 13 to 23 s each on one H100.", "HSE06 search for a lower electronic state in our DFT code, 5 runs (109 atoms): 35 to 44 s each on one H100.", "r²SCAN+rVV10 search for a lower electronic state in our DFT code, 5 runs (109 atoms): 227 to 385 s each on 16 vCPUs (AMD EPYC 9755, Intel Xeon 6975P-C).", "screened hybrid single point in our DFT code (108 atoms): 36 s on one H200.", "screened hybrid single point with a search for a lower electronic state in our DFT code, 3 runs (109 atoms): 48 to 115 s each on one H100.", "rev-vdW-DF2 single point in our DFT code (108 atoms): 47 s on 16 vCPUs (AMD EPYC).", "rev-vdW-DF2 relaxation with a search for a lower electronic state in our DFT code, 3 runs (109 atoms): 132 to 315 s each on 16 vCPUs (AMD EPYC 9755, Intel Xeon 6975P-C).", "r²SCAN+rVV10 spin–orbit single point in our DFT code (108 atoms): 14 s on one H200.", "r²SCAN+rVV10 spin–orbit single point with a search for a lower electronic state in our DFT code, 3 runs (109 atoms): 14 to 37 s each on one H100."]}